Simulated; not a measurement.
{"material": "HfO2 with N on 3.12% of the anion sites and compensating vacancies on 1.56% of the O sites, as a (001) film at 0% biaxial strain", "series": ["Fluorite oxides with 2 N on anion sites and 1 anion vacancy, in a cell of 32 formula units, as a (001) film at 0% strain: the host changes", "HfO2 with 2 N on anion sites and 1 anion vacancy, in a cell of 32 formula units, as a (001) film: the strain changes"], "method": "Plane-wave PAW DFT in our DFT code, with static nuclei, in a neutral periodic cell of 32 formula units, Hf32O61N2. Structures were searched with the learned potential PET-MAD, which also proposed the steps, and relaxed on r²SCAN+rVV10's forces at the k-point (¼, ¼, ¼). Values in r²SCAN, PBEsol and LDA are each relaxed again in that functional, on its own lattice, and HSE06's are single points on the r²SCAN+rVV10 structures. Energies, gaps and charges are taken on four k-points that include Γ, after a search for lower electronic states, which also tries spin in the main method, and in the others if the gap is narrow. A gap is between the last filled and the first empty level there, a defect's included. The smooth cutoff is centred at 570 eV, or 510 eV in HSE06. The film is a bulk cell with no surfaces, whose plane is held at this strain from the same composition's stress-free polar phase (positive is tensile). It can stretch and shear out of that plane. The polar phase's long axis is a, its polar and spacer layers alternate along b, and its polar axis is c. Space groups are those of the pure oxides. Each phase was tested for a plateau by relaxing its atoms further, towards 0.001 eV/Å, and then its cell if they moved, and any fall of over 0.5 meV per formula unit was kept. Coordinations are Hoppe's effective ones, with their weighted bond lengths. PET-MAD tried each compensating vacancy or guest anion on each site in turn, separately in each stress-free phase. The search for the tetragonal phase leans against forms in which Hf and Zr lose their eighth bond, and of two searches for a sevenfold phase, one that keeps it whole is preferred to one that half collapses. Each rival phase is clamped to the same plane, in the lowest of the orientations that fit it best. The polar phase has the film's named orientation, and is listed again in its own lowest one, which is the fair match for its rivals. Lattices are in the first one's axes. The orientations that are tried follow the pure phase's shape and symmetry, so with dopants or vacancies an untried one can lie lower. The other methods keep the main one's orientations, which needn't be their lowest, as the functionals differ in how far they favour a denser one. A phase that wasn't found may last in an orientation that fits less well. Two cells' levels are lined up by the mean electrostatic potential at their O atoms. There is no vibrational, surface or interface energy.", "known_errors": ["The checks against measurements give mean differences, for r²SCAN+rVV10 unless another method is named. Our marks were set beforehand. A value's is in brackets, and changes between compositions or stresses have to be within 50% of their size, with 80% going the right way.", "The polar phase's lattice constants, against measured ones of HfO2 with Ce, Y or Zr and of ZrO2: 0.6% off on 16 values (mark 1%). This met our marks.", "The HSE06 gap, against a film of Hf0.5Zr0.5O2: 6% too high on 1 value (mark 10%). This met our marks.", "The tetragonal phase's energy over the monoclinic's at 0 K, against the heats of that change in hot HfO2 and ZrO2: 28% too high on 2 values (mark 30%); the change is 98% off. This missed our marks.", "Whether the dopants with which one lab found a high remanent polarisation (Y, La, Sr, Ba, Nd, Sm and Er) favour polar over monoclinic HfO2, at 6.25%, more than those with a low one (Al, Ga, In, Mg, Co and Ni): 42 of 42 pairs go the right way. This met our marks. The order within either group wasn't tested.", "Which way HfO2's phases move with more Y, Sr, Ba, Mg or Ce, against experiment: 5 of 6 go the right way. This met our marks. The wrong one is Mg's.", "Other dopants weren't checked, nor the effects of vacancies or strain.", "VASP's r²SCAN+rVV10 differs by 6% on 23 energies (of 36 meV per formula unit on average).", "In undoped crystals, on 33 energies (of 47 meV per formula unit on average), the differences from the RPA are 6% for r²SCAN+rVV10, 33% for r²SCAN, 13% for PBEsol, 35% for LDA and 50% for HSE06.", "A doped cell's stress-free phases are searched twice, the second time harder. So a lower form may remain.", "Another quasi-random arrangement of the dopants changed 84 energies between phases by 24% on average, and 28 meV per formula unit at most."], "doubts": ["Some of these results are doubtful; see the notes after them."], "energy_over_the_polar_phase_meV_per_formula_unit": {"monoclinic (P2₁/c)": {"r²SCAN+rVV10": -45.6, "r²SCAN": -60.3, "PBEsol": -59.6, "LDA": -50.0, "HSE06": -65.3, "methods_agree_on_the_sign": "yes"}, "antipolar orthorhombic (Pbca)": {"r²SCAN+rVV10": -14.8, "r²SCAN": -11.7, "PBEsol": -12.4, "LDA": -13.9, "HSE06": -11.5, "methods_agree_on_the_sign": "yes"}, "tetragonal (P4₂/nmc)": {"r²SCAN+rVV10": 59.8, "r²SCAN": 59.8, "PBEsol": 56.3, "LDA": 54.7, "HSE06": 58.4, "methods_agree_on_the_sign": "yes"}, "best-oriented polar": {"r²SCAN+rVV10": 0.0, "r²SCAN": 0.0, "PBEsol": 0.0, "LDA": 0.0, "HSE06": 0.0, "methods_agree_on_the_sign": "too close to tell"}}, "lowest_of_these": {"r²SCAN+rVV10": "monoclinic", "r²SCAN": "monoclinic", "PBEsol": "monoclinic", "LDA": "monoclinic", "HSE06": "monoclinic"}, "changes": {"from": "HfO2 with N on 3.12% of the anion sites and compensating vacancies on 1.56% of the O sites, stress-free", "the monoclinic (P2₁/c) phase's energy over that of the polar phase in the film's named orientation, in meV per formula unit": {"r²SCAN+rVV10": 7.4, "r²SCAN": 9.6, "PBEsol": 7.7, "LDA": 6.6, "HSE06": 13.2, "methods_agree_on_the_sign": "yes"}, "the antipolar orthorhombic (Pbca) phase's energy over that of the polar phase in the film's named orientation, in meV per formula unit": {"r²SCAN+rVV10": 1.3, "r²SCAN": 1.3, "PBEsol": 1.1, "LDA": 1.0, "HSE06": -0.8, "methods_agree_on_the_sign": "too close to tell"}, "the tetragonal (P4₂/nmc) phase's energy over that of the polar phase in the film's named orientation, in meV per formula unit": {"r²SCAN+rVV10": 2.2, "r²SCAN": 0.3, "PBEsol": 1.9, "LDA": 6.3, "HSE06": 3.2, "methods_agree_on_the_sign": "too close to tell", "note": "In the other case the tetragonal cell has lost many of its eighth bonds."}, "the polar phase's gap, in eV": {"r²SCAN+rVV10": 0.01, "r²SCAN": 0.0, "PBEsol": 0.0, "LDA": 0.0, "HSE06": 0.0, "methods_agree_on_the_sign": "too close to tell"}, "the polar phase's last filled and first empty levels, in eV": {"HSE06": [0.0, 0.0]}}, "phases": {"polar orthorhombic (Pca2₁)": {"search": "PET-MAD relaxed 17 starts, of which 17 kept this phase, and r²SCAN+rVV10 refined 1.", "r²SCAN+rVV10": {"a_b_c_A": [5.227, 5.02, 5.063], "angles_deg": [90.1, 89.7, 90.0], "volume_per_cation_site_A3": 33.21, "by_element": {"Hf": {"coordination": 6.7, "bond_A": 2.131, "bader_charge_e": 2.71}, "O": {"coordination": 3.4, "bond_A": 2.13, "bader_charge_e": -1.37}, "N": {"coordination": 3.8, "bond_A": 2.12, "bader_charge_e": -1.74}}, "mean_anion_shifts_from_fluorite_A": {"tetragonal_along_a": 0.337, "polar_along_c": 0.274, "antipolar_along_c": 0.272}, "mean_stress_in_the_plane_GPa": 0.0, "rms_shift_from_the_pure_phase_A": 0.08}, "r²SCAN": {"a_b_c_A": [5.242, 5.032, 5.077], "angles_deg": [90.1, 89.7, 90.0]}, "PBEsol": {"a_b_c_A": [5.224, 5.02, 5.06], "angles_deg": [90.1, 89.7, 90.0]}, "LDA": {"a_b_c_A": [5.178, 4.98, 5.016], "angles_deg": [90.1, 89.7, 90.0]}, "gap_eV": {"r²SCAN+rVV10": 3.82, "r²SCAN": 3.88, "PBEsol": 3.42, "LDA": 3.39, "HSE06": 4.8}, "lowest_sites_found": [{"what": "N", "bonded_sites": ["Hf", "Hf", "Hf", "Hf"], "nearest_vacancy_A": 4.2}, {"what": "anion vacancy", "bonded_sites": ["Hf", "Hf", "Hf"]}, {"what": "N", "bonded_sites": ["Hf", "Hf", "Hf", "Hf"], "nearest_vacancy_A": 2.5}]}, "monoclinic (P2₁/c)": {"search": "PET-MAD relaxed 20 starts, of which 20 kept this phase, and r²SCAN+rVV10 refined 3.", "r²SCAN+rVV10": {"a_b_c_A": [5.227, 5.02, 5.264], "angles_deg": [98.8, 89.9, 90.0], "volume_per_cation_site_A3": 34.12, "by_element": {"Hf": {"coordination": 6.6, "bond_A": 2.124, "bader_charge_e": 2.71}, "N": {"coordination": 3.8, "bond_A": 2.122, "bader_charge_e": -1.76}, "O": {"coordination": 3.4, "bond_A": 2.124, "bader_charge_e": -1.36}}, "mean_stress_in_the_plane_GPa": -1.0}, "r²SCAN": {"a_b_c_A": [5.242, 5.032, 5.288], "angles_deg": [98.9, 89.9, 90.0]}, "PBEsol": {"a_b_c_A": [5.224, 5.02, 5.271], "angles_deg": [99.1, 89.9, 90.0]}, "LDA": {"a_b_c_A": [5.178, 4.98, 5.224], "angles_deg": [99.1, 89.9, 90.0]}, "gap_eV": {"r²SCAN+rVV10": 3.97, "r²SCAN": 4.04, "PBEsol": 3.56, "LDA": 3.5, "HSE06": 4.97}, "last_filled_and_first_empty_levels'_shifts_from_the_polar_phase_eV": {"HSE06": [-0.04, 0.13]}, "lowest_sites_found": [{"what": "N", "bonded_sites": ["Hf", "Hf", "Hf", "Hf"], "nearest_vacancy_A": 4.0}, {"what": "N", "bonded_sites": ["Hf", "Hf", "Hf", "Hf"], "nearest_vacancy_A": 2.5}, {"what": "anion vacancy", "bonded_sites": ["Hf", "Hf", "Hf"]}]}, "antipolar orthorhombic (Pbca)": {"search": "PET-MAD relaxed 18 starts, of which 18 kept this phase, and r²SCAN+rVV10 refined 2.", "r²SCAN+rVV10": {"a_b_c_A": [5.227, 5.02, 5.057], "angles_deg": [89.9, 89.8, 90.0], "volume_per_cation_site_A3": 33.17, "by_element": {"Hf": {"coordination": 6.8, "bond_A": 2.136, "bader_charge_e": 2.72}, "O": {"coordination": 3.4, "bond_A": 2.135, "bader_charge_e": -1.37}, "N": {"coordination": 3.8, "bond_A": 2.117, "bader_charge_e": -1.73}}, "mean_stress_in_the_plane_GPa": 1.6}, "r²SCAN": {"a_b_c_A": [5.242, 5.032, 5.07], "angles_deg": [89.9, 89.8, 90.0]}, "PBEsol": {"a_b_c_A": [5.224, 5.02, 5.054], "angles_deg": [89.9, 89.8, 90.0]}, "LDA": {"a_b_c_A": [5.178, 4.98, 5.011], "angles_deg": [89.9, 89.8, 90.0]}, "gap_eV": {"r²SCAN+rVV10": 3.72, "r²SCAN": 3.8, "PBEsol": 3.33, "LDA": 3.29, "HSE06": 4.7}, "last_filled_and_first_empty_levels'_shifts_from_the_polar_phase_eV": {"HSE06": [0.06, -0.04]}, "lowest_sites_found": [{"what": "N", "bonded_sites": ["Hf", "Hf", "Hf", "Hf"], "nearest_vacancy_A": 4.1}, {"what": "N", "bonded_sites": ["Hf", "Hf", "Hf", "Hf"], "nearest_vacancy_A": 2.5}, {"what": "anion vacancy", "bonded_sites": ["Hf", "Hf", "Hf"]}]}, "tetragonal (P4₂/nmc)": {"search": "PET-MAD relaxed 17 starts, of which 17 kept this phase, and r²SCAN+rVV10 refined 2.", "r²SCAN+rVV10": {"a_b_c_A": [5.227, 5.02, 5.078], "angles_deg": [86.4, 89.8, 90.0], "volume_per_cation_site_A3": 33.25, "by_element": {"Hf": {"coordination": 6.4, "bond_A": 2.127, "bader_charge_e": 2.72}, "O": {"coordination": 3.3, "bond_A": 2.127, "bader_charge_e": -1.37}, "N": {"coordination": 3.8, "bond_A": 2.15, "bader_charge_e": -1.79}}, "mean_stress_in_the_plane_GPa": 0.4, "rms_shift_from_the_pure_phase_A": 0.28, "share_of_Hf_and_Zr_with_eight_bonds_of_those_that_vacancies_allow": 0.18}, "r²SCAN": {"a_b_c_A": [5.242, 5.032, 5.09], "angles_deg": [86.4, 89.8, 90.0]}, "PBEsol": {"a_b_c_A": [5.224, 5.02, 5.078], "angles_deg": [86.2, 89.8, 90.0]}, "LDA": {"a_b_c_A": [5.178, 4.98, 5.036], "angles_deg": [86.1, 89.8, 90.0]}, "gap_eV": {"r²SCAN+rVV10": 4.03, "r²SCAN": 4.05, "PBEsol": 3.5, "LDA": 3.43, "HSE06": 5.07}, "last_filled_and_first_empty_levels'_shifts_from_the_polar_phase_eV": {"HSE06": [0.27, 0.54]}, "lowest_sites_found": [{"what": "N", "bonded_sites": ["Hf", "Hf", "Hf", "Hf"], "nearest_vacancy_A": 5.1}, {"what": "anion vacancy", "bonded_sites": ["Hf", "Hf", "Hf", "Hf"]}, {"what": "N", "bonded_sites": ["Hf", "Hf", "Hf", "Hf"], "nearest_vacancy_A": 2.6}]}, "non-polar orthorhombic (Pbcn)": {"search": "PET-MAD relaxed 17 starts, of which 17 kept this phase, and r²SCAN+rVV10 refined 1.", "not_found": "In r²SCAN+rVV10 it relaxed to a structure nearer to the monoclinic phase. It ended 0.12 Å rms from the pure monoclinic phase, with 0 atoms over 0.7 Å from its sites, and 16% of the way to the tetragonal phase. That end lies at -16.8 meV per formula unit from the polar phase."}, "best-oriented polar": {"search": "PET-MAD relaxed 18 starts, of which 18 kept this phase, and r²SCAN+rVV10 refined 2.", "r²SCAN+rVV10": {"a_b_c_A": [5.227, 5.02, 5.063], "angles_deg": [90.1, 89.7, 90.0], "volume_per_cation_site_A3": 33.21, "by_element": {"Hf": {"coordination": 6.7, "bond_A": 2.131, "bader_charge_e": 2.71}, "O": {"coordination": 3.4, "bond_A": 2.13, "bader_charge_e": -1.37}, "N": {"coordination": 3.8, "bond_A": 2.12, "bader_charge_e": -1.74}}, "mean_stress_in_the_plane_GPa": 0.0}, "r²SCAN": {"a_b_c_A": [5.242, 5.032, 5.077], "angles_deg": [90.1, 89.7, 90.0]}, "PBEsol": {"a_b_c_A": [5.224, 5.02, 5.06], "angles_deg": [90.1, 89.7, 90.0]}, "LDA": {"a_b_c_A": [5.178, 4.98, 5.016], "angles_deg": [90.1, 89.7, 90.0]}, "gap_eV": {"r²SCAN+rVV10": 3.82, "r²SCAN": 3.88, "PBEsol": 3.42, "LDA": 3.39, "HSE06": 4.8}, "last_filled_and_first_empty_levels'_shifts_from_the_polar_phase_eV": {"HSE06": [0.0, 0.0]}}}, "r²SCAN+rVV10_structure_of_the_polar_phase": {"cell_A": [[10.455, 0.0, 0.0], [0.0, 10.04, 0.0], [0.044, -0.023, 10.126]], "fractional_positions": {"Hf": "0.0151 0.0094 0.9989; 0.0164 0.0094 0.5008; 0.9823 0.2400 0.2493; 0.9832 0.2410 0.7498; 0.0170 0.5088 0.9993; 0.0192 0.5092 0.5009; 0.9884 0.7453 0.2518; 0.9826 0.7431 0.7531; 0.2342 0.0081 0.2494; 0.2336 0.0101 0.7503; 0.2684 0.2419 0.9995; 0.2670 0.2389 0.5002; 0.2344 0.5075 0.2477; 0.2327 0.5087 0.7477; 0.2648 0.7432 0.0007; 0.2681 0.7412 0.4968; 0.5162 0.0069 0.9995; 0.5136 0.0072 0.5004; 0.4722 0.2206 0.2637; 0.4847 0.2425 0.7504; 0.5126 0.5202 0.9839; 0.5174 0.5103 0.4992; 0.4876 0.7328 0.2462; 0.4816 0.7443 0.7445; 0.7324 0.0085 0.2502; 0.7330 0.0091 0.7514; 0.7634 0.2421 0.9985; 0.7649 0.2409 0.4989; 0.7496 0.5168 0.2573; 0.7352 0.5097 0.7491; 0.7614 0.7364 0.0078; 0.7667 0.7458 0.5027", "O": "0.1323 0.1482 0.1253; 0.1126 0.1450 0.3749; 0.1329 0.1447 0.6253; 0.1166 0.1465 0.8749; 0.0682 0.4079 0.1787; 0.1831 0.4084 0.4278; 0.0668 0.4095 0.6793; 0.1845 0.4113 0.9301; 0.1340 0.6449 0.1253; 0.1201 0.6438 0.3742; 0.1335 0.6457 0.6246; 0.1157 0.6449 0.8751; 0.0638 0.9126 0.1783; 0.1812 0.9075 0.4297; 0.0649 0.9118 0.6832; 0.1830 0.9119 0.9310; 0.3776 0.0999 0.1213; 0.3835 0.1058 0.6291; 0.3666 0.1065 0.8751; 0.3340 0.3450 0.1772; 0.4325 0.3428 0.4285; 0.3178 0.3405 0.6812; 0.4350 0.3407 0.9307; 0.3793 0.6020 0.1187; 0.3704 0.6019 0.3702; 0.3821 0.6048 0.6219; 0.3651 0.6093 0.8694; 0.3170 0.8360 0.1820; 0.4378 0.8327 0.4348; 0.3151 0.8411 0.6783; 0.4327 0.8396 0.9288; 0.6268 0.1498 0.1275; 0.6196 0.1429 0.3778; 0.6331 0.1461 0.6264; 0.6162 0.1428 0.8760; 0.6766 0.4052 0.4166; 0.5676 0.4114 0.6772; 0.6777 0.4075 0.9261; 0.6225 0.6478 0.3794; 0.6338 0.6450 0.6250; 0.6162 0.6501 0.8696; 0.5673 0.9070 0.1790; 0.6849 0.9124 0.4319; 0.5664 0.9121 0.6835; 0.6848 0.9093 0.9343; 0.8797 0.1056 0.1246; 0.8660 0.1064 0.3745; 0.8822 0.1063 0.6245; 0.8666 0.1059 0.8745; 0.8073 0.3423 0.1767; 0.9291 0.3451 0.4253; 0.8170 0.3415 0.6770; 0.9314 0.3407 0.9293; 0.8908 0.6080 0.1289; 0.8729 0.6104 0.3804; 0.8841 0.6056 0.6279; 0.8640 0.6043 0.8794; 0.8139 0.8359 0.1865; 0.9343 0.8419 0.4320; 0.8159 0.8404 0.6826; 0.9321 0.8388 0.9339", "N": "0.3666 0.1000 0.3763; 0.6281 0.6126 0.1282"}}, "notes_on_the_results": {"doubts": ["The cell that is listed as tetragonal is so only on average. It has distorted with the cell's own period, and only 18% of the Hf and Zr that could have eight bonds keep them. An undistorted tetragonal phase would lie higher."]}, "run_times": ["one phase's search with PET-MAD, and its r²SCAN+rVV10 relaxations in our DFT code, 10 runs (95 atoms): 716 to 4,534 s each on 8 vCPUs (AMD EPYC, Intel Xeon).", "tighter r²SCAN+rVV10 relaxations of the phases in our DFT code, 6 runs (95 atoms): 69 to 257 s each on 8 vCPUs (AMD EPYC 9755, Intel Xeon).", "one phase's r²SCAN+rVV10 relaxations in our DFT code as a clamped film, with starts and steps from PET-MAD, 6 runs (95 atoms): 139 to 800 s each on 8 vCPUs (AMD EPYC, AMD EPYC 9755, Intel Xeon).", "r²SCAN+rVV10 single points in our DFT code, with a search for lower electronic states and Bader charges (95 atoms): 3,099 s on 8 vCPUs (AMD EPYC 9755).", "the phases, bands and saddle relaxed again in r²SCAN, in our DFT code, with steps from PET-MAD (95 atoms): 2,169 s on 8 vCPUs (AMD EPYC 9755).", "tighter r²SCAN relaxations of the phases in our DFT code (95 atoms): 353 s on 8 vCPUs (AMD EPYC 9755).", "r²SCAN single points in our DFT code, with a search for lower electronic states (95 atoms): 1,307 s on 8 vCPUs (AMD EPYC 9755).", "the phases, bands and saddle relaxed again in PBEsol, in our DFT code, with steps from PET-MAD (95 atoms): 3,274 s on 8 vCPUs (AMD EPYC 9755).", "tighter PBEsol relaxations of the phases in our DFT code (95 atoms): 392 s on 8 vCPUs (AMD EPYC 9755).", "PBEsol single points in our DFT code, with a search for lower electronic states (95 atoms): 249 s on 8 vCPUs (AMD EPYC 9755).", "the phases, bands and saddle relaxed again in LDA, in our DFT code, with steps from PET-MAD (95 atoms): 1,999 s on 8 vCPUs (AMD EPYC 9755).", "tighter LDA relaxations of the phases in our DFT code (95 atoms): 230 s on 8 vCPUs (AMD EPYC 9755).", "LDA single points in our DFT code, with a search for lower electronic states (95 atoms): 269 s on 8 vCPUs (AMD EPYC 9755).", "HSE06 single points in our DFT code, with a search for lower electronic states (95 atoms): 81 s on one H100."]}